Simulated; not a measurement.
{"what": "The passage of one Nb atom through graphene with a divacancy whose 4 rim atoms are replaced by N.", "series": ["Metals through graphene with a divacancy whose 4 rim atoms are replaced by N (the metal changes)", "Nb through openings in graphene (the opening changes)"], "method": "Plane-wave PAW DFT in our DFT code, with a smooth cutoff about 510 eV, Gaussian smearing of 0.05 eV, a dipole correction and a search for lower electronic states at each minimum and top. Structures, and every value that names no other method, are from r²SCAN+rVV10 on a shifted 2×2 k-mesh, at its own lattice constant. The values of HSE06+rVV10, rev-vdW-DF2, RPBE are single points at those structures, and not their own minima or saddles. HSE06's rVV10 has our DFT code's own fitted damping. RPBE has no dispersion. Each value under energies includes the change that r²SCAN+rVV10 gave on a shifted 4×4 k-mesh. The periodic cell is neutral, with one guest, and the sheet free-standing, with no substrate, metal film or field. Energies are static, with no zero-point or thermal terms, and with collinear spin and no spin–orbit coupling.", "search": "The learned potential PET-MAD-S 1.6 proposed the structures: it dropped the atom on up to ten spots of each face (or of one, where they're alike) and put it at 16 random places in the sheet, all within 2.5 Å of the defect's middle, and relaxed 5 ways through, of which 1 had its minima relaxed in DFT. The minima and tops given here were then relaxed in r²SCAN+rVV10, with every atom free and the cell fixed, the tops by a climbing elastic band. The atom was also dropped into the widest channel in r²SCAN+rVV10 itself. The path is the lowest over all those hops, which may be joined through copies by symmetry. Hops that looked far lower than the highest weren't climbed. No path was tried on which the atom stays behind in place of one of the sheet's, so a lower route may exist.", "lab_check": "The barriers are unchecked, as we found no measured one for a metal's passage through a known opening. Against related measurements, mostly on supported sheets or bulk crystals, r²SCAN+rVV10 missed two of our marks. Taking a top under the free atom's energy plus 0.3 eV as passable, it gave 4 of 5 reported outcomes (3 of them inferred with DFT's help), but not the only one that was blocked, Au at bilayer silica. For K on graphene it gave a binding 46% (0.46 eV) stronger, and a height just over 7% lower, than those on graphite, against marks of 25% and 7%. It met our marks on 6 bond lengths in graphene's holes (1.2% off on average; 4 are EXAFS fits of N-doped carbon powders) and on adatoms' sites and magnetism (5 of 6 right, but not Co's site).", "known_errors": "The search can miss a lower path or minimum. A second one, with other random starts and twice the effort, moved 5 of 58 random cases' barriers by over 0.1 eV: one down by 0.4 eV (53%), and four up by 8 to 14%. Another learned potential led DFT to a barrier over 0.1 eV lower in 2 of 27 (by 4 to 5%), and to such a deeper minimum in 1 of 28 (by 7% of its binding). Cells about twice as large moved 10 barriers by 0.05 eV on average (1.5% of their mean, but 45% of the smallest), and their binding energies by up to 7%, though the cases that depend most on the k-mesh weren't among them. In 4 cases VASP, on the same structures, differed by up to 0.02 eV in the barrier (at most 8%) and up to 0.13 eV in the binding energy (29% of that one).", "definitions": "A minimum counts if the guest has pulled none of the sheet's atoms from its place and lies within 3.3 Å of the defect's axis, or else only where no other was found. A landing is the lowest such one that an atom dropped from that side relaxed into, which can lie within the sheet, or at which the proposed paths stopped at over 0.5 Å from the middle on that side, if the way from there has the same top. A barrier is the path's top over that landing, so it leaves out the energy to get away again afterwards. The binding energy is the free atom's and the empty sheet's, less that of the deepest minimum that counts, which needn't lie on the path. A height is over the sheet's middle plane, as that lies about the atom. The solid metal is bcc Nb.", "empty_sheet": {"cell": "C66N4", "unstrained_lattice_constant_A": 2.455, "faces_are_alike": true, "widest_straight_channel_radius_to_the_nuclei_A": 1.92, "buckling_A": 0.3, "cell_moment_muB": {"r²SCAN+rVV10": 0.0, "HSE06+rVV10": 0.0, "rev-vdW-DF2": 0.0, "RPBE": 0.0}, "work_function_of_the_upper_face_eV": 4.51, "about": "This is the lowest form that was found from starts near the plain cut. One whose atoms have hopped to other sites could be lower.", "largest_move_as_the_opening_relaxed_A": 0.17}, "free_atom_moment_muB": {"r²SCAN+rVV10": 5.0, "HSE06+rVV10": 5.0, "rev-vdW-DF2": 5.0, "RPBE": 5.0}, "outcome": "In r²SCAN+rVV10 the opening holds the atom 6.7 eV more tightly than the perfect sheet does, so getting away costs more than passing.", "energies": {"barrier_from_above_eV": {"r²SCAN+rVV10": 0.87, "HSE06+rVV10": 0.86, "rev-vdW-DF2": 0.74, "RPBE": 0.92}, "binding_energy_eV": {"r²SCAN+rVV10": 7.97, "HSE06+rVV10": 7.98, "rev-vdW-DF2": 8.2, "RPBE": 7.0}, "top_over_the_free_atom_eV": {"r²SCAN+rVV10": -7.1, "HSE06+rVV10": -7.13, "rev-vdW-DF2": -7.45, "RPBE": -6.08}, "deepest_minimum_over_the_solid_metal_eV": {"r²SCAN+rVV10": -1.21}, "top_over_the_solid_metal_eV": {"r²SCAN+rVV10": -0.34}, "deepest_minimum_over_an_adatom_on_the_perfect_sheet_eV": {"r²SCAN+rVV10": -6.73, "HSE06+rVV10": -6.78, "rev-vdW-DF2": -6.73, "RPBE": -6.27}, "top_over_an_adatom_on_the_perfect_sheet_eV": {"r²SCAN+rVV10": -5.86, "HSE06+rVV10": -5.93, "rev-vdW-DF2": -5.98, "RPBE": -5.35}}, "agreement": {"barrier_from_above": "The 4 functionals span 0.18 eV (21% of r²SCAN+rVV10's value), and agree on the sign.", "binding_energy": "The 4 functionals span 1.20 eV (15% of r²SCAN+rVV10's value), and agree on the sign.", "top_over_the_free_atom": "The 4 functionals span 1.37 eV (19% of r²SCAN+rVV10's value), and agree on the sign."}, "rates": {"about": "log₁₀ of the passages a second of an atom at the upper landing, by Arrhenius's law with an assumed, and not calculated, attempt frequency of 10¹³ per second. It leaves out getting away on the far side, and the atom's leaving by easier ways.", "at_100_C": {"r²SCAN+rVV10": 1.2, "HSE06+rVV10": 1.4, "rev-vdW-DF2": 3.0, "RPBE": 0.6, "spread_in_decades": 2.4}, "at_400_C": {"r²SCAN+rVV10": 6.5, "HSE06+rVV10": 6.6, "rev-vdW-DF2": 7.5, "RPBE": 6.1, "spread_in_decades": 1.3}}, "landing_from_above": {"height_A": 0.91, "nearest_neighbours_A": {"N": [2.08, 2.08, 2.08, 2.08]}, "guest_hirshfeld_moment_muB": 1.74, "guest_bader_charge_e": 1.68, "largest_move_of_a_sheet_atom_A": 0.4, "cell_moment_muB": {"r²SCAN+rVV10": 2.0, "HSE06+rVV10": 2.0, "rev-vdW-DF2": 2.0, "RPBE": 2.0}, "about_the_moments": "On the finer k-mesh r²SCAN+rVV10 gives the cell 2.5 μB, so these moments, and the splitting of any levels, come partly from the coarser one.", "work_function_of_the_upper_face_eV": 3.63}, "top_of_the_path": {"height_A": -0.21, "nearest_neighbours_A": {"N": [1.94, 1.94, 2.06, 2.06], "C": [2.45, 2.45]}, "guest_hirshfeld_moment_muB": 1.03, "guest_bader_charge_e": 1.91, "largest_move_of_a_sheet_atom_A": 0.71, "cell_moment_muB": {"r²SCAN+rVV10": 1.0, "HSE06+rVV10": 1.0, "rev-vdW-DF2": 1.0, "RPBE": 1.0}, "work_function_of_the_upper_face_eV": 3.95, "energy_of_bending_the_sheet_alone_eV": 1.52}, "path": {"about": "From above to below, in r²SCAN+rVV10, without the finer mesh. Energies count from the landing from above, and the images' include the smearing's entropy.", "steps": [{"minimum_eV": 0.0, "height_A": 0.91, "nearest_neighbours_A": {"N": [2.08, 2.08, 2.08, 2.08]}}, {"hop": "climbed", "top_eV": 0.88, "images_height_A": [0.91, 0.74, -0.21, -0.91, -0.91], "images_eV": [0.0, 0.11, 0.88, 0.01, 0.0], "images_cell_moment_muB": [2.0, 2.0, 1.0, 2.0, 2.0]}, {"minimum_eV": 0.0, "height_A": -0.91, "nearest_neighbours_A": {"N": [2.08, 2.08, 2.08, 2.08]}}], "crosses_this_far_from_the_axis_A": 0.2}, "structures": {"about": "Cartesian positions in Å, from r²SCAN+rVV10, of the guest and of 24 of the sheet's atoms about its way.", "cell": [[14.728, 0.0, 0.0], [-7.364, 12.755, 0.0], [0.0, 0.0, 14.0]], "empty": ["C -1.75 2.47 -0.07", "N -0.57 1.83 -0.15", "C -1.82 3.90 -0.04", "C 1.82 -3.90 0.04", "N 0.57 -1.83 0.15", "C 1.75 -2.47 0.06", "N 1.87 0.43 -0.15", "C 3.02 -0.27 -0.07", "C 0.58 2.49 -0.12", "C 1.87 1.75 -0.12", "C 0.62 3.91 -0.06", "C 2.99 -1.72 0.00", "C 4.29 0.38 -0.04", "C 3.08 2.50 -0.06", "C -4.29 -0.38 0.04", "C -4.30 -1.79 0.05", "C -3.08 -2.50 0.06", "C -3.02 0.27 0.06", "N -1.87 -0.43 0.15", "C -2.99 1.72 0.00", "C -0.62 -3.91 0.06", "C 0.60 -4.62 0.04", "C -1.87 -1.75 0.12", "C -0.58 -2.49 0.12"], "landing_from_above": ["Nb 0.00 0.00 1.05", "C -1.76 2.47 0.13", "N -0.53 1.84 0.24", "C -1.81 3.89 0.03", "C 1.81 -3.89 0.04", "N 0.53 -1.84 0.26", "C 1.76 -2.47 0.14", "N 1.86 0.46 0.24", "C 3.02 -0.29 0.13", "C 0.65 2.54 0.07", "C 1.88 1.83 0.07", "C 0.64 3.94 -0.04", "C 2.99 -1.72 0.13", "C 4.27 0.38 0.03", "C 3.09 2.52 -0.04", "C -4.27 -0.38 0.04", "C -4.31 -1.79 -0.01", "C -3.09 -2.52 -0.02", "C -3.02 0.29 0.14", "N -1.86 -0.46 0.26", "C -2.99 1.72 0.13", "C -0.64 -3.94 -0.02", "C 0.60 -4.63 -0.01", "C -1.88 -1.83 0.09", "C -0.65 -2.54 0.09"], "top_of_the_path": ["Nb -0.09 -0.15 -0.40", "C -1.77 2.47 -0.06", "N -0.54 1.83 -0.05", "C -1.81 3.88 0.04", "C 1.85 -3.93 -0.14", "N 0.65 -1.94 -0.54", "C 1.84 -2.54 -0.28", "N 1.86 0.45 -0.05", "C 3.03 -0.30 -0.06", "C 0.65 2.54 0.09", "C 1.88 1.83 0.09", "C 0.64 3.94 0.16", "C 3.02 -1.74 -0.14", "C 4.27 0.37 0.04", "C 3.09 2.52 0.16", "C -4.33 -0.36 -0.14", "C -4.32 -1.79 -0.11", "C -3.08 -2.51 -0.14", "C -3.12 0.33 -0.28", "N -2.01 -0.40 -0.54", "C -3.02 1.74 -0.14", "C -0.63 -3.92 -0.14", "C 0.61 -4.63 -0.11", "C -1.89 -1.81 -0.36", "C -0.63 -2.54 -0.36"]}, "run_times": ["relaxation with r²SCAN+rVV10 in our DFT code (2 atoms): 4 s on 8 vCPUs (AMD EPYC).", "starting structures, relaxed by the learned potential PET-MAD-S 1.6 (70 atoms): 80 s on 4 vCPUs (AMD EPYC).", "r²SCAN+rVV10 relaxations in our DFT code, with searches for lower electronic states, 7 runs (70 to 71 atoms): 123 to 391 s each on 16 vCPUs (AMD EPYC).", "a search for resting places and paths, by the learned potential PET-MAD-S 1.6 (71 atoms): 610 s on 8 vCPUs (AMD EPYC).", "r²SCAN+rVV10 climbing elastic band in our DFT code, with a search for lower electronic states at its top (71 atoms): 695 s on 16 vCPUs (AMD EPYC).", "single points in our DFT code, with searches for lower electronic states, by r²SCAN+rVV10, rev-vdW-DF2, RPBE, 4 runs (1 to 71 atoms): 135 to 575 s each on 16 vCPUs (AMD EPYC).", "HSE06+rVV10 single point in our DFT code, started from r²SCAN+rVV10's, with searches for lower electronic states, 4 runs (1 to 71 atoms): 23 to 43 s each on one H200.", "single points in our DFT code, with searches for lower electronic states, by r²SCAN+rVV10 (70 atoms): 229 s on 16 vCPUs (Intel Xeon).", "r²SCAN+rVV10 relaxation of the solid metal in our DFT code (1 atoms): 13 s on 8 vCPUs (AMD EPYC)."]}